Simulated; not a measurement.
{"formula": "Ba2Zn2Sb2O", "space_group": "P6_3/mmc", "property": "electronic permittivity and Born charges", "method": {"name": "HSE06 perturbation theory, with the ions held, on the structure from r²SCAN+rVV10", "program": "dft", "known_error": "In our tests of HSE06 on 19 crystals without moments, the electronic permittivity was typically 2% from the measured one, and at worst 35% too low."}, "notes": ["Those differ slightly, which adds to the error of any difference between the runs, and can by itself fail a check.", "The structure's stability wasn't tested in HSE06.", "The values leave out spin–orbit coupling.", "The remaining notes are on the crystal's structure and ground state.", "The gap of an oxide of Zn, Cd, In or tetravalent Sn in r²SCAN+rVV10 is often half the real one.", "With spin–orbit coupling a gap in r²SCAN+rVV10 is usually too narrow, so it needn't be nearer the real one than the gap without."], "caution": "Some of these results are doubtful; see the notes after them.", "values": {"electronic_permittivity": null, "refractive_index": null, "principal_refractive_indices": null, "birefringence": null, "reflectance_below_the_gap": null, "electronic_polarisability_Å3_per_formula_unit": null, "electronic_permittivity_tensor": null, "born_charges_e": null}, "structure": {"cell": {"a": 4.578, "c": 20.086}, "sites": [["Ba", "2a", 0, 0, 0], ["Ba", "2b", 0, 0, 0.25], ["Zn", "4f", "1/3", "2/3", 0.1493], ["Sb", "4f", "1/3", "2/3", 0.6134], ["O", "2c", "1/3", "2/3", 0.25]], "relaxed_in": "r²SCAN+rVV10", "starting_structure": "a calculated one from the Open Quantum Materials Database"}, "ground_state": {"method": "r²SCAN+rVV10", "program": "dft", "energy_above_hull_meV_per_atom": 0, "magnetic_order": "none"}, "notes_on_the_results": {"notes": ["The numbers that follow are only as calculated, and are too unsure to count as results. The response to a field didn't converge with the k-points of our usual mesh, and no finer one was run.", "Electronic permittivity ε∞, with the ions held: 10.17 in the plane of a and b and 7.09 along c, with a mean of 9.14. Well below the gap and above the vibrations, the mean gives a refractive index of 3.023, and the birefringence is 0.527, with the lower index for a field along c.", "Born charges in e, as means over directions: Ba1 +2.47 (principal values +2.28, +2.28 and +2.85), Ba2 +2.92, Zn +2.04 (principal values +1.69, +2.21 and +2.21), Sb −3.03 (principal values −3.53, −3.53 and −2.02), O −3.42 (principal values −4.90, −2.67 and −2.67).", "Where the gap without exact exchange is narrow or closed, as it is here, HSE06's electronic permittivity can be far off."]}, "run_times": {"this_property": ["HSE06 single point (14 atoms, 50 k-points): 23 s on 16 vCPUs (AMD EPYC).", "HSE06 DFPT permittivity and Born charges with their ground state (14 atoms, 50 k-points): 15 min on 32 vCPUs (AMD EPYC).", "r²SCAN DFPT permittivity and Born charges with their ground state (14 atoms, 50 k-points): 92 s on 16 vCPUs (AMD EPYC).", "r²SCAN DFPT permittivity and Born charges with their ground state (14 atoms, 98 k-points, 242-point k-mesh for the density and further k-points of its own for the field's response): 2.2 min on 16 vCPUs (AMD EPYC).", "Together these used 9.1 vCPU-hours."]}}